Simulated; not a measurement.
{"formula": "V2CoIr2CuAl2", "space_group": "P-4m2", "property": "Bader charges", "method": {"name": "r²SCAN, with Bader's analysis of the density", "program": "our DFT code", "known_error": "In our tests on over 100 crystals, our DFT code's and VASP's mean charges of an element differed by 0.01 e in the median, and by about 0.3 e at most, in perchlorates, where our DFT code's match a calculation with all the electrons."}, "notes": ["A Bader charge is not an oxidation state: in a salt it's usually smaller, and in an alloy it also counts how the atoms share the space.", "Our own script averages the atoms' charges, and gives any maximum of the density on a bond between two like atoms of a non-metal or metalloid to those atoms.", "Electrons between the atoms, as in an electride, count as an atom's unless the density has a maximum there.", "The values leave out spin–orbit coupling.", "The remaining notes are on the crystal's structure and ground state.", "r²SCAN puts the magnetic metals Cr, Fe and Co too low in energy beside many of their compounds, so one that has been made can seem unstable, most of all where that element is among its competing phases.", "r²SCAN can give a metal moments that are too large, or that the real one lacks, and can choose the wrong order."], "structure": {"cell": {"a": 4.198, "c": 5.951}, "sites": [["V", "2g", 0, 0.5, 0.2459], ["Co", "1a", 0, 0, 0], ["Ir", "1b", 0.5, 0.5, 0], ["Ir", "1d", 0, 0, 0.5], ["Cu", "1c", 0.5, 0.5, 0.5], ["Al", "2g", 0, 0.5, 0.7498]], "relaxed_in": "r²SCAN", "starting_structure": "a calculated one from the Open Quantum Materials Database"}, "values": {"mean_charges_e": {"V": 1.21, "Co": -0.42, "Ir": -2.81, "Cu": -0.43, "Al": 2.03}, "mean_basin_volumes_Å3": {"V": 9.3, "Co": 13.2, "Ir": 24.9, "Cu": 12.9, "Al": 5.2}}, "ground_state": {"method": "r²SCAN", "program": "our DFT code", "energy_above_hull_meV_per_atom": 55, "magnetic_order": "ferromagnetic"}, "run_times": {"this_property": ["Our DFT code, r²SCAN single point with Bader charges (8 atoms, 1,152 k-points, spin-polarised): 2.7 min on 4 vCPUs (Intel Xeon)."]}}